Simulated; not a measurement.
{"formula": "BaGa4Se7", "space_group": "Pc", "property": "the gap in a hybrid made for molecules, with unscreened exchange at long range", "method": {"name": "a long-range corrected hybrid, starting from the crystal as relaxed in r²SCAN+rVV10", "program": "dft", "settings": {"hybrid": "CAM-B3LYP"}, "run_in": "CAM-B3LYP", "as_run": ["The DFT code calculated the crystal as relaxed in r²SCAN+rVV10, with no atom moved, in CAM-B3LYP, which has 19% exact exchange at short range and 65% at long range, with parameters fitted to molecules."], "in_general": "CAM-B3LYP (Yanai et al., 2004) and LC-ωPBE (Vydrov and Scuseria, 2006) lack a crystal's screening. Spin–orbit coupling and zero-point motion are left out. Allowing for those, in our tests CAM-B3LYP's gaps were 1 to 3 eV too wide in semiconductors and main-group oxides, and LC-ωPBE's 4 to 5, reaching 5 and 7 with partly filled d shells. CAM-B3LYP was within about 1 eV in alkali halides and alkaline-earth fluorides. The DFT code gives the levels and the moments. Our own scripts find the band edges, taking levels between the k-mesh's points from a like hybrid of shorter range."}, "notes": ["The DFT code calculated the crystal as relaxed in r²SCAN+rVV10, with no atom moved, in CAM-B3LYP, which has 19% exact exchange at short range and 65% at long range, with parameters fitted to molecules."], "values": {"band_gap_by_CAM-B3LYP_in_eV": 5.14}, "structure": {"cell": {"a": 7.648, "b": 6.523, "c": 14.711, "beta": 121.09}, "sites": [["Ba", "2a", 0, 0.1457, 0], ["Ga", "2a", 0.0737, 0.3431, 0.3194], ["Ga", "2a", 0.3287, 0.1359, 0.8219], ["Ga", "2a", 0.558, 0.3351, 0.3059], ["Ga", "2a", 0.5669, 0.4896, 0.0471], ["Se", "2a", 0.2387, 0.3928, 0.5048], ["Se", "2a", 0.2366, 0.481, 0.7373], ["Se", "2a", 0.4673, 0.0097, 0.2231], ["Se", "2a", 0.5622, 0.1339, 0.0082], ["Se", "2a", 0.7492, 0.4696, 0.7429], ["Se", "2a", 0.7826, 0.3514, 0.4929], ["Se", "2a", 0.9968, 0.0041, 0.7672]], "relaxed_in": "r²SCAN+rVV10", "starting_structure": "a measured one from the Crystallography Open Database"}, "notes_on_the_results": {"notes": ["Band gap (CAM-B3LYP): 5.14 eV, direct, at Γ. r²SCAN+rVV10's own gap is 2.12 eV, and direct."]}, "run_times": {"this_calculation": ["CAM-B3LYP single point (24 atoms, 18 k-points): 2.7 min on 32 vCPUs (AMD EPYC).", "The DFT code, double-range-separated hybrid single point with band energies (24 atoms, 18 k-points, bands at 7 k-points): 5.0 min on 32 vCPUs (AMD EPYC).", "Together these used 4.1 vCPU-hours."]}}